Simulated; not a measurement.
{"formula": "TaMnGaC", "space_group": "P6_3mc", "property": "Bader charges", "method": {"name": "r²SCAN, with Bader's analysis of the density", "program": "our DFT code", "known_error": "In our tests on over 100 crystals, our DFT code's and VASP's mean charges of an element differed by 0.01 e in the median, and by about 0.3 e at most, in perchlorates, where our DFT code's match a calculation with all the electrons."}, "notes": ["A Bader charge is not an oxidation state: in a salt it's usually smaller, and in an alloy it also counts how the atoms share the space.", "Our own script averages the atoms' charges, and gives any maximum of the density on a bond between two like atoms of a non-metal or metalloid to those atoms.", "Electrons between the atoms, as in an electride, count as an atom's unless the density has a maximum there.", "The values leave out spin–orbit coupling.", "The remaining notes are on the crystal's structure and ground state.", "r²SCAN can give a metal moments that are too large, or that the real one lacks, and can choose the wrong order."], "structure": {"cell": {"a": 3.093, "c": 12.781}, "sites": [["Ta", "2b", "1/3", "2/3", 0], ["Mn", "2b", "1/3", "2/3", 0.324], ["Ga", "2b", "1/3", "2/3", 0.6703], ["C", "2a", 0, 0, 0.4084]], "relaxed_in": "r²SCAN", "starting_structure": "a calculated one from the Open Quantum Materials Database"}, "values": {"mean_charges_e": {"Ta": 1.39, "Mn": 0.88, "Ga": -0.49, "C": -1.77}, "mean_basin_volumes_Å3": {"Ta": 13.4, "Mn": 10.5, "Ga": 18.1, "C": 10.9}}, "ground_state": {"method": "r²SCAN", "program": "our DFT code", "energy_above_hull_meV_per_atom": 141, "magnetic_order": "antiferromagnetic"}, "run_times": {"this_property": ["Our DFT code, r²SCAN single point with Bader charges (8 atoms, 1,024 k-points, spin-polarised): 18 s on 16 vCPUs (AMD EPYC)."]}}